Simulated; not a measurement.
{"formula": "Ag6InSb", "space_group": "Pmm2", "property": "Mössbauer parameters", "of": {"nucleus": "121Sb"}, "method": {"name": "r²SCAN", "program": "dft", "known_error": "In our tests its isomer shifts missed 16 measured ones by 0.5 mm/s on average, and its quadrupole couplings missed 83 measured ones of various elements, three of them Sb's, by 10% in the median."}, "notes": ["The parameters are for atoms at rest. Velocities are for the γ ray of 37.13 keV. The coupling is eQVzz, for the ground level's tabulated quadrupole moment Q of −543 mb (Stone, IAEA, INDC(NDS)-0833, 2021).", "The isomer shift is against InSb, from the density at the nucleus by a straight line that is fitted to the measured shifts of 16 sites. In our tests that line put InSb itself at +0.47 mm/s, and not at zero. How well it ranks similar crystals hasn't been tested.", "Spin–orbit coupling is left out, which can move the gradients at and beside In and Sb. In our tests it moved some heavy elements' by next to nothing, and Bi's in Bi₂Se₃ by over half."], "structure": {"cell": {"a": 4.779, "b": 6.038, "c": 5.237}, "sites": [["Ag", "1a", 0, 0, 0], ["Ag", "1d", 0.5, 0.5, 0.3464], ["Ag", "2g", 0, 0.2548, 0.5191], ["Ag", "2h", 0.5, 0.2553, 0.8425], ["In", "1b", 0, 0.5, 0.011], ["Sb", "1c", 0.5, 0, 0.3476]], "relaxed_in": "r²SCAN", "starting_structure": "a calculated one, made by putting other elements into a structure from the Materials Project or the Crystallography Open Database and relaxing it with the learned potential PET-OMat"}, "values": {"sites": {"Sb": {"isomer_shift_mm_per_s": -1.67, "quadrupole_coupling_mm_per_s": 2.37, "Vzz_1e21_V_per_m2": -5.41, "asymmetry": 0.04, "Vzz_axis": "along a"}}}, "ground_state": {"method": "r²SCAN", "program": "dft", "energy_above_hull_meV_per_atom": 59, "magnetic_order": "none"}, "notes_on_the_results": {"notes": ["By Löwdin's projections, Sb's valence shell holds 1.83 s and 3.89 p electrons, of which the p orbital along the axis of Vzz holds 1.34 electrons, and the two across it 1.28 each on average. These counts move charge from anions to cations, so they compare only between sites with like neighbours, and to about 0.03 electron. In our tests an imbalance of under 0.2 electron followed the gradient poorly. In a few test crystals an s electron was worth about −19 mm/s of shift, and a p electron +1."]}, "run_times": {"this_property": ["r²SCAN single point with electric field gradients, 2 runs (8 atoms): 21 s (1,260 k-points) and 40 s (2,640 k-points) on 16 vCPUs (AMD EPYC).", "r²SCAN single point (8 atoms, 560 k-points): 67 s on 4 vCPUs (AMD EPYC).", "Together these used 21 vCPU-minutes."]}}